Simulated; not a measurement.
{"formula": "Bi2S3", "space_group": "Pnma", "property": "core-level shift in X-ray photoemission", "of": {"line": "Bi 4f", "reference": "bismuth, in space group 166"}, "method": {"name": "r²SCAN without spin–orbit coupling, with a core electron taken out of one atom in a supercell of 60 atoms, and the valence electrons relaxed (ΔSCF). Our own script subtracts the reference crystal's result", "program": "VASP 6.6.1, with our DFT code and pydefect 0.10.1 for a charged supercell's images", "known_error": "In our tests on 31 lines of mostly covalent crystals with a gap and no oxygen or halogen, it missed the measured shifts by 0.3 eV on average, usually too high, and by about 0.9 in diamond, AlN and ZnS, while in ionic oxides most shifts were about 1 eV too high."}, "notes": ["The hole leaves the supercell charged. The screening part includes a correction of +0.15 eV for its periodic images, with the electrons' permittivity of 9.6 to 13.1 that our DFT code gives in r²SCAN.", "Counted from the valence band's top, as the known error's measurements of such crystals are too, a shift tells as much of that top as of the atom's charge. Counted from the Fermi level, as most spectra are, the line would lie higher by up to that top's real distance from the conduction band. The top is r²SCAN's, whose error differs between kinds of state, so a small shift between two crystals with unlike tops may be the functional's.", "The sites of Bi are numbered as the structure lists them, and a value without a site is the mean over its atoms.", "A positive shift is a higher binding energy than the reference's. The initial-state part is from the level's depth in the ground state, and the screening part is positive where the hole is screened less well than in the reference. Satellites, vibrations and surfaces are left out.", "The level's depth is from the crystal's own cell, and the screening part from two runs of the supercell with the same settings, with the hole and without. There the hole's atom is a species of its own, and the others may have softer PAW files.", "The reference was calculated at its measured structure.", "The remaining notes are on the crystal's structure and ground state.", "Without spin–orbit coupling, the gap in r²SCAN+rVV10 of a compound of Pb, Bi or Po can be far wider than the real one, as it is in PbTe and Bi₂Te₃.", "With spin–orbit coupling a gap in r²SCAN+rVV10 is usually too narrow, so it needn't be nearer the real one than the gap without."], "caution": "Some of these results are doubtful; see the notes after them.", "values": {"binding_energy_from_the_valence_band_top_eV": 157.27, "binding_energy_shift_eV": 0.27, "initial_state_part_eV": -0.22, "screening_part_eV": 0.49, "binding_energy_from_the_valence_band_top_by_site_eV": {"Bi1": 157.25, "Bi2": 157.29}, "binding_energy_shift_by_site_eV": {"Bi1": 0.25, "Bi2": 0.29}, "initial_state_part_by_site_eV": {"Bi1": -0.22, "Bi2": -0.22}, "screening_part_by_site_eV": {"Bi1": 0.47, "Bi2": 0.5}, "counted_from": "the valence band's top", "reference_counted_from": "the Fermi level"}, "structure": {"cell": {"a": 11.361, "b": 3.987, "c": 11.076}, "sites": [["Bi", "4c", 0.0133, 0.25, 0.1743], ["Bi", "4c", 0.3393, 0.25, 0.9672], ["S", "4c", 0.0491, 0.25, 0.6286], ["S", "4c", 0.2141, 0.25, 0.3067], ["S", "4c", 0.3784, 0.25, 0.5572]], "relaxed_in": "r²SCAN+rVV10", "starting_structure": "a measured one from the Crystallography Open Database"}, "ground_state": {"method": "r²SCAN+rVV10", "program": "our DFT code", "energy_above_hull_meV_per_atom": 0, "magnetic_order": "none"}, "notes_on_the_results": {"notes": ["In the supercell of the reference, bismuth, the hole raises the Fermi level by 0.3 eV, so these energies may all be too low by up to that much.", "The remaining notes are on the crystal's structure and ground state.", "Only estimates put some other structures of this formula higher, so one may still be lower. They rest partly on a stored DFT result in ABINIT's r²SCAN, shifted by a fit to the scale of our DFT code's r²SCAN+rVV10, and partly on a structure that a learned potential relaxed, and DFT didn't."]}, "run_times": {"this_property": ["Our DFT code, r²SCAN DFPT permittivity and Born charges with their ground state (20 atoms, 40 k-points, further k-points of its own for the field's response): 46 s on 16 vCPUs (AMD EPYC).", "pydefect, image-charge correction: 3 s on 4 vCPUs (Intel Xeon).", "Its runs, timed or not, include those on its reference."]}}